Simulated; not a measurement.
{"formula": "LaNiPdP2", "space_group": "P4/nmm", "property": "electric field gradients and quadrupole couplings", "method": {"name": "r²SCAN", "program": "our DFT code", "known_error": "In our tests on 74 crystals, 83 quadrupole couplings of various elements lay typically 10% from the measured ones, and within 25% four times in five, though small ones can be far off."}, "notes": ["The gradients are for atoms at rest. Vzz is the tensor's principal value of largest size. A coupling is the size of eQVzz/h, for the isotope's tabulated quadrupole moment Q (Stone, IAEA, INDC(NDS)-0833, 2021). A site's number counts its element's sites in the structure's order.", "The gradient at Ni is less sure than the known error says. In our repeats of gradients over 0.3 × 10²¹ V/m² that passed our other checks, our DFT code's and VASP's sizes differed by over a quarter at 17 of 48 sites of Ni and 12 of 44 of Ir, against 4% of all others."], "caution": "Some of these results are doubtful; see the notes after them.", "values": {"sites": {"La": {"Vzz_1e21_V_per_m2": -1.92, "asymmetry": 0.0, "Vzz_axis": "along c (towards a neighbouring Ni)", "isotope": "139La", "quadrupole_coupling_size_MHz": 9.58, "highest_NQR_line_MHz": 2.05}, "Ni": {"Vzz_1e21_V_per_m2": -0.46, "asymmetry": 0.0, "isotope": "61Ni", "quadrupole_coupling_size_MHz": 1.79, "highest_NQR_line_MHz": 0.893}, "Pd": {"Vzz_1e21_V_per_m2": null}, "P1": {"Vzz_1e21_V_per_m2": -4.95, "asymmetry": 0.0}, "P2": {"Vzz_1e21_V_per_m2": 1.38, "asymmetry": 0.0}}}, "structure": {"origin_choice": 2, "cell": {"a": 4.209, "c": 9.367}, "sites": [["La", "2c", 0.25, 0.25, 0.2608], ["Ni", "2c", 0.25, 0.25, 0.6042], ["Pd", "2a", 0.75, 0.25, 0], ["P", "2b", 0.75, 0.25, 0.5], ["P", "2c", 0.25, 0.25, 0.8529]], "relaxed_in": "r²SCAN", "starting_structure": "a calculated one from the Open Quantum Materials Database"}, "ground_state": {"method": "r²SCAN", "program": "our DFT code", "energy_above_hull_meV_per_atom": 0, "magnetic_order": "none"}, "notes_on_the_results": {"notes": ["In 10²¹ V/m², Vzz comes out as +2.21 (asymmetry 0.00) at Pd. That isn't given as a value, since it's what is left of large parts that cancel, on which our codes have disagreed.", "At Ni, P1 and P2, a coarser mesh of k-points may change the gradient by up to a quarter, or by 0.04 × 10²¹ V/m² where it is small."]}, "run_times": {"this_property": ["Our DFT code, r²SCAN single point with electric field gradients (10 atoms, 2,352 k-points): 21 s on 16 vCPUs (AMD EPYC).", "Our DFT code, r²SCAN single point with electric field gradients (10 atoms, 1,152 k-points): 31 s on 4 vCPUs (AMD EPYC).", "Together these used 7.7 vCPU-minutes."]}}